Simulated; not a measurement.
{"formula": "NaCd2Zn2P3", "space_group": "R-3m", "property": "relaxed structure and formation energy", "method": {"name": "r²SCAN", "program": "dft", "known_error": "On compounds other than oxides and halides in our tests, it missed measured formation enthalpies by 0.06 eV per atom and volumes by 1.6% on average. Its competing phases and elements may have used any of our builds. Put on one zero, their energies agreed within 0.13 meV per atom in nine of ten, but about one magnetic run in fifty ended in another state."}, "notes": ["A learned potential took the relaxation's first steps, and DFT finished it. No distortion of lower symmetry was looked for, except any that an order of spins or orbitals brings, so the crystal may be unstable against one.", "The hull is built from a list of measured and predicted phases of these elements, in the same method. Most of those were relaxed by a learned potential and then loosely by DFT, which in a few left the potential's cell as it was.", "A label such as P1 counts that element's sites, in the structure's order.", "Our list of phases has no other structure of this formula, so none was compared."], "values": {"formation_energy_eV_per_atom": -0.345, "energy_above_hull_meV_per_atom": 0, "cohesive_energy_eV_per_atom": 2.38, "band_gap_eV": 0.71, "gap_is_direct": false, "least_direct_gap_eV": 0.81, "density_g_per_cm3": 4.69, "volume_Å3_per_atom": 20.89, "magnetic_order": "none", "dimensions_of_bonding": 3, "is_polar": false, "nearest_neighbours_Å": {"Zn–P": 2.36, "Cd–P": 2.6, "Na–P": 3.08}, "neighbours": {"Na": "6 P at 3.08 Å [NaP₆ octahedron, angles 83 to 97°]", "Cd": "4 P (1 at 2.60 and 3 at 2.66 Å) and 3 Zn at 3.35 Å [CdP₄ tetrahedron, angles 100 to 118°]", "Zn": "3 P at 2.36 Å, 3 Na at 3.21 Å and 3 Cd at 3.35 Å [ZnP₃ trigonal plane]", "P1": "6 Cd at 2.66 Å", "P2": "3 Zn at 2.36 Å, 1 Cd at 2.60 Å and 3 Na at 3.08 Å"}, "shortest_distances_of_other_pairs_Å": {"Cd–Cd": 3.43}, "lowest_mixture_of_other_formulas": [{"formula": "Cd3P2", "space_group": "P4_2/nmc", "share_of_atoms": 0.417, "formation_energy_eV_per_atom": -0.15, "structure_is_from": "the Materials Project"}, {"formula": "NaZn4P3", "space_group": "R-3m", "share_of_atoms": 0.333, "formation_energy_eV_per_atom": -0.392, "structure_is_by_analogy": true}, {"formula": "NaZnP", "space_group": "P6_3/mmc", "share_of_atoms": 0.25, "formation_energy_eV_per_atom": -0.553, "structure_is_by_analogy": true}], "energy_above_that_mixture_meV_per_atom": -13}, "structure": {"cell": {"a": 4.065, "c": 35.03}, "sites": [["Na", "3a", 0, 0, 0], ["Cd", "6c", 0, 0, 0.2023], ["Zn", "6c", 0, 0, 0.396], ["P", "3b", 0, 0, 0.5], ["P", "6c", 0, 0, 0.2765]], "relaxed_in": "r²SCAN", "before_relaxation": {"source": "a calculated one, made by putting other elements into a structure from the Materials Project or the Crystallography Open Database and relaxing it with the learned potential PET-OMat", "space_group": "R-3m", "cell": {"a": 4.103, "c": 35.462}, "sites": [["Na", "3a", 0, 0, 0], ["Cd", "6c", 0, 0, 0.2022], ["Zn", "6c", 0, 0, 0.3964], ["P", "3b", 0, 0, 0.5], ["P", "6c", 0, 0, 0.2764]]}}, "notes_on_the_results": {"notes": ["Through its 6 P, Na shares edges with 6 Na and 6 Zn, and corners with 6 Cd and 6 Zn. Through its 4 P, Cd shares edges with 3 Cd, and corners with 3 Na, 9 Cd (Cd–P–Cd 100 to 180°) and 3 Zn. Through its 3 P, Zn shares edges with 3 Na, and corners with 3 Na, 3 Cd and 6 Zn (Zn–P–Zn 119°).", "The formation energy is relative to bcc Na, hcp Cd, hcp Zn and black P (measured enthalpies usually start from red P or else from white P, which lies higher).", "No moments survive from a start with parallel spins.", "The band gap is indirect, from Γ to the zone-boundary point k = (0.5, 0, 0.5). The least direct gap lies at Γ. Here k is in the reciprocal axes of the conventional cell.", "At its size, the gap in r²SCAN is typically 20 to 40% too narrow, by our tests, and can be under half the real one."]}, "run_times": {"relaxation_and_ground_state": ["The learned potential PET-MAD, first guess at the structure, which DFT may not use (8 atoms): 14 s on 4 vCPUs (Intel Xeon).", "r²SCAN single point, 3 runs (8 atoms): from 6 s (64 k-points, spin-polarised) to 12 s (392 k-points) on 4 vCPUs (Intel Xeon), summing to 27 s.", "r²SCAN relaxation (8 atoms, 98 k-points, 4 steps): 24 s on 4 vCPUs (Intel Xeon).", "r²SCAN single point with band energies, 2 runs (8 atoms, 169 k-points): 6 s (bands at 8 k-points) and 35 s (bands at 88 k-points) on 4 vCPUs (Intel Xeon).", "Together these used 7.1 vCPU-minutes."]}}